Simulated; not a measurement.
{"formula": "YAg5Cl8", "space_group": "I-4", "property": "band gap", "method": {"name": "HSE06, without phonons or spin–orbit coupling, but for the values that name the coupling", "program": "dft", "known_error": "In our tests on 80 compounds of Cu or Ag, HSE06 missed the measured gap by 0.35 eV on average, and was usually too narrow."}, "notes": ["Coordinates of k are in the reciprocal axes of the conventional cell."], "values": {"band_gap_eV": 3.31, "gap_type": "indirect", "valence_top_at": "zone-boundary point k = (0.5, 0.5, 0.5)", "conduction_bottom_at": "Γ", "least_direct_gap_eV": 3.56, "least_direct_gap_at": "Γ", "band_gap_with_spin_orbit_eV": 3.28}, "structure": {"cell": {"a": 8.647, "c": 8.264}, "sites": [["Ag", "2a", 0, 0, 0], ["Ag", "8g", 0.1267, 0.2496, 0.6559], ["Y", "2c", 0, 0.5, 0.25], ["Cl", "8g", 0.0289, 0.3064, 0.9522], ["Cl", "8g", 0.0448, 0.2062, 0.3387]], "relaxed_in": "r²SCAN", "starting_structure": "a calculated one from the Alexandria database"}, "ground_state": {"method": "r²SCAN", "program": "dft", "energy_above_hull_meV_per_atom": 31, "band_gap_eV": 2.39, "magnetic_order": "none"}, "notes_on_the_results": {"notes": ["The gap with spin–orbit coupling is HSE06's, less the 0.03 eV that the coupling takes from the gap in r²SCAN on this structure."]}, "run_times": {"this_property": ["HSE06 single point with band energies (14 atoms, 3×3×3 k-mesh, bands at 5 k-points): 43 s on 16 vCPUs (Intel Xeon).", "r²SCAN+SOC single point with band energies (14 atoms, 3×3×3 k-mesh, with a search for the band edges over many further k-points): 41 s on 16 vCPUs (Intel Xeon).", "Together these used 22 vCPU-minutes.", "Of these, the runs added for a study of the band edges with spin–orbit coupling (methods run: r²SCAN+SOC) used 11 vCPU-minutes.", "A calculation may also rest on runs that weren't added for it."]}}